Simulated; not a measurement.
{"material": "amorphous Hf₀.₆Ta₀.₄O₁.₃₄N₀.₅₇ on Si", "family": "amorphous insulators on silicon, germanium and other cubic channels", "design": {"channel": "Si", "host": "Hf", "guest": "Ta", "share": 0.4, "nitrogen": 0.3}, "what": "one cell of amorphous Hf₀.₆Ta₀.₄O₁.₃₄N₀.₅₇", "formula": "Hf21Ta14N20O47", "method": "Quenched from the melt with the learned potential PET-MAD, which also gave the vibrations, and relaxed with its cell in r²SCAN (our DFT code). The gap with vibrations is from one snapshot, so its difference from the gap at rest is noisy. A gap is at Γ. It passes over one filled level for every 20 anions, and up to as many empty ones that are spread over fewer than ten atoms. The optical permittivity is from r²SCAN in VASP.", "check_against_measurements": {"summary": "This method failed its check, against internal photoemission from one group on 12 channels and photoemission from seven groups on silicon. Between channels, a change in the insulator's conduction edge over the channel's valence edge was 0.68 eV off (root mean square), where 0.5 was allowed and predicting no change gives 0.70. A change of insulator was 0.69 eV off for electrons, against 0.64, and 0.87 for holes, against 0.92. Without silica, both were about twice as far off as predicting no change. Against internal photoemission, the conduction edges of insulators other than silica lay 0.5 eV too low on silicon, on average, and 0.5 eV too high on germanium. Barriers for holes were 0.7 eV too high on average, and Al₂O₃'s and HfO₂'s on silicon 0.9 to 2.3 eV too high. Nine of the alloy channels weren't compared, SiGe among them. The channel's gap, which the barrier for electrons subtracts, is unchecked, as are the density, the permittivity and the bonds.", "properties": {}}, "caveats": ["By our own rule, a cell is partly crystallised if its cations' strongest Bragg peak is over half a perfect crystal's. Glassy ones have 0.15 to 0.4 of it, and some lie between.", "The hybrid's gaps of these glasses can miss those of real films by about 2 eV either way. Silica's is 9.9 eV against a measured 8.9 (Afanas'ev and Stesmans, 2000)."], "quench_ps": 13.8, "partly_crystallised": false, "density_g_cm3": 8.633, "optical_permittivity_zz": 5.05, "gap_ev": {"r2scan": 3.004, "hse06": 3.854, "dielectric_dependent_pbe0": 4.188, "dielectric_dependent_pbe0_with_vibrations": 4.072}, "cations": {"Hf": {"anions_around": 6.143, "median_bond_angstrom": 2.127}, "Ta": {"anions_around": 5.429, "median_bond_angstrom": 1.981}}, "largest_force_left_ev_angstrom": 0.031, "structure_from_learned_potential": {"lattice_angstrom": [[11.177, 0.0, 0.0], [0.0, 11.177, 0.0], [0.0, 0.0, 11.177]], "sites_fractional": [["Hf", 0.8877, 0.8902, 0.1784], ["O", 0.9606, 0.9769, 0.7524], ["Ta", 0.8073, 0.6611, 0.5751], ["O", 0.6185, 0.7879, 0.0358], ["Ta", 0.0631, 0.9108, 0.6177], ["O", 0.4499, 0.2228, 0.9782], ["N", 0.1617, 0.779, 0.5355], ["Hf", 0.0271, 0.6583, 0.2267], ["O", 0.4576, 0.6096, 0.0142], ["O", 0.0876, 0.336, 0.6417], ["N", 0.7621, 0.5308, 0.6696], ["Hf", 0.0705, 0.9331, 0.9023], ["N", 0.189, 0.022, 0.5831], ["N", 0.4082, 0.8984, 0.5973], ["O", 0.5073, 0.0195, 0.2871], ["Hf", 0.2355, 0.9199, 0.1383], ["Ta", 0.9435, 0.1433, 0.0686], ["Hf", 0.8208, 0.8504, 0.774], ["Hf", 0.3103, 0.3764, 0.296], ["Hf", 0.1201, 0.6563, 0.685], ["N", 0.6964, 0.7936, 0.6161], ["O", 0.5793, 0.4754, 0.3943], ["O", 0.6148, 0.2119, 0.8169], ["O", 0.6178, 0.3985, 0.9675], ["Ta", 0.6063, 0.3619, 0.2613], ["O", 0.7291, 0.4573, 0.1884], ["N", 0.5885, 0.0741, 0.5973], ["O", 0.839, 0.0092, 0.0235], ["O", 0.0193, 0.5508, 0.067], ["Hf", 0.727, 0.4066, 0.5152], ["N", 0.2527, 0.9546, 0.9396], ["Ta", 0.566, 0.6991, 0.9073], ["Ta", 0.3314, 0.6533, 0.15], ["Hf", 0.3245, 0.9011, 0.7724], ["O", 0.3081, 0.0964, 0.1161], ["O", 0.8236, 0.4611, 0.9064], ["O", 0.9656, 0.9724, 0.4862], ["Hf", 0.681, 0.0813, 0.9382], ["Hf", 0.9381, 0.4331, 0.7346], ["N", 0.6817, 0.9605, 0.805], ["Hf", 0.4265, 0.417, 0.9946], ["O", 0.5252, 0.5272, 0.809], ["N", 0.3474, 0.3116, 0.6917], ["Hf", 0.8945, 0.6336, 0.956], ["O", 0.0041, 0.5389, 0.5855], ["O", 0.7365, 0.6932, 0.8604], ["N", 0.2603, 0.3341, 0.9432], ["O", 0.3835, 0.158, 0.5305], ["Ta", 0.5006, 0.1968, 0.6879], ["Ta", 0.5747, 0.9055, 0.6677], ["O", 0.7791, 0.5776, 0.4374], ["O", 0.5643, 0.0201, 0.0591], ["N", 0.2513, 0.5333, 0.7343], ["O", 0.0979, 0.1996, 0.4481], ["O", 0.2459, 0.3611, 0.4637], ["Ta", 0.2843, 0.8791, 0.4729], ["O", 0.2663, 0.5132, 0.0709], ["O", 0.6569, 0.2584, 0.4009], ["N", 0.4617, 0.3795, 0.1651], ["Ta", 0.7622, 0.3511, 0.0553], ["Hf", 0.051, 0.4036, 0.4621], ["N", 0.2069, 0.9691, 0.3264], ["N", 0.48, 0.8062, 0.81], ["O", 0.9972, 0.599, 0.8095], ["O", 0.8771, 0.7155, 0.1202], ["O", 0.9794, 0.8106, 0.3058], ["O", 0.0777, 0.1259, 0.9733], ["O", 0.437, 0.239, 0.3197], ["Hf", 0.5744, 0.8716, 0.1887], ["O", 0.3936, 0.8221, 0.1357], ["Hf", 0.6734, 0.396, 0.7884], ["Hf", 0.5333, 0.1252, 0.4275], ["O", 0.3864, 0.7792, 0.3849], ["Hf", 0.4262, 0.4857, 0.6665], ["N", 0.1848, 0.7286, 0.1697], ["Hf", 0.4751, 0.1563, 0.1449], ["O", 0.1755, 0.3233, 0.2018], ["O", 0.0649, 0.5229, 0.3338], ["O", 0.584, 0.7133, 0.2815], ["Ta", 0.4829, 0.6334, 0.3867], ["O", 0.7319, 0.9197, 0.2456], ["O", 0.9355, 0.8047, 0.9069], ["Ta", 0.2239, 0.2001, 0.5865], ["O", 0.8133, 0.2131, 0.9509], ["O", 0.4645, 0.6144, 0.5544], ["O", 0.4047, 0.0754, 0.7878], ["N", 0.3565, 0.5608, 0.2971], ["O", 0.1893, 0.1752, 0.7619], ["N", 0.6649, 0.2373, 0.1434], ["N", 0.5702, 0.3561, 0.6321], ["Hf", 0.1149, 0.3994, 0.0507], ["O", 0.0597, 0.9119, 0.0816], ["N", 0.1501, 0.8238, 0.7661], ["Hf", 0.2905, 0.1397, 0.9261], ["O", 0.8846, 0.3527, 0.4588], ["O", 0.8098, 0.3168, 0.6947], ["N", 0.9661, 0.0789, 0.2288], ["Ta", 0.0609, 0.0505, 0.3702], ["O", 0.9363, 0.7647, 0.6411], ["O", 0.047, 0.3761, 0.8712], ["Ta", 0.2046, 0.3694, 0.7831], ["O", 0.9405, 0.3163, 0.1015]]}, "structure_after_r2scan": {"lattice_angstrom": [[11.133, -0.395, -0.269], [-0.395, 11.173, 0.413], [-0.269, 0.413, 11.345]], "sites_fractional": [["Hf", 0.9023, 0.8777, 0.1764], ["O", 0.9462, 0.9666, 0.7158], ["Ta", 0.731, 0.6565, 0.566], ["O", 0.6311, 0.854, 0.0385], ["Ta", 0.031, 0.8905, 0.5922], ["O", 0.4528, 0.2415, 0.9818], ["N", 0.1291, 0.7643, 0.534], ["Hf", 0.0335, 0.6424, 0.2191], ["O", 0.4953, 0.6269, 0.0144], ["O", 0.108, 0.2922, 0.6416], ["N", 0.7479, 0.5345, 0.6815], ["Hf", 0.0681, 0.9448, 0.8823], ["N", 0.1626, 0.0095, 0.5482], ["N", 0.3786, 0.9032, 0.6045], ["O", 0.5264, 0.0312, 0.3064], ["Hf", 0.2308, 0.9174, 0.1339], ["Ta", 0.9554, 0.1377, 0.0575], ["Hf", 0.8068, 0.8426, 0.7558], ["Hf", 0.3407, 0.3908, 0.3079], ["Hf", 0.1309, 0.6517, 0.6888], ["N", 0.6581, 0.8038, 0.6188], ["O", 0.5255, 0.4703, 0.3733], ["O", 0.6197, 0.2029, 0.8273], ["O", 0.6326, 0.397, 0.9815], ["Ta", 0.6268, 0.3988, 0.2623], ["O", 0.7569, 0.4794, 0.178], ["N", 0.579, 0.0772, 0.6063], ["O", 0.8446, 0.0013, 0.017], ["O", 0.0245, 0.5482, 0.0602], ["Hf", 0.733, 0.3842, 0.5398], ["N", 0.247, 0.9442, 0.9471], ["Ta", 0.5824, 0.7492, 0.9247], ["Ta", 0.3344, 0.6683, 0.1186], ["Hf", 0.3097, 0.9061, 0.7849], ["O", 0.3164, 0.0942, 0.1099], ["O", 0.8291, 0.4612, 0.908], ["O", 0.9586, 0.9654, 0.4455], ["Hf", 0.6786, 0.0565, 0.9453], ["Hf", 0.9251, 0.4491, 0.7535], ["N", 0.6748, 0.9372, 0.8121], ["Hf", 0.4343, 0.4306, 0.9813], ["O", 0.5006, 0.474, 0.8106], ["N", 0.3362, 0.2817, 0.715], ["Hf", 0.8989, 0.6376, 0.9537], ["O", 0.0269, 0.5086, 0.6107], ["O", 0.7285, 0.6905, 0.8718], ["N", 0.2612, 0.3334, 0.9388], ["O", 0.3751, 0.1619, 0.5425], ["Ta", 0.4967, 0.187, 0.698], ["Ta", 0.552, 0.9066, 0.6755], ["O", 0.7445, 0.549, 0.4438], ["O", 0.5715, 0.0544, 0.08], ["N", 0.2654, 0.5285, 0.721], ["O", 0.1296, 0.2212, 0.4363], ["O", 0.3159, 0.4322, 0.4807], ["Ta", 0.2647, 0.8664, 0.4751], ["O", 0.2774, 0.5388, 0.019], ["O", 0.6443, 0.2805, 0.4116], ["N", 0.4794, 0.3885, 0.1631], ["Ta", 0.775, 0.348, 0.0725], ["Hf", 0.0519, 0.3924, 0.4766], ["N", 0.2118, 0.9646, 0.3247], ["N", 0.4596, 0.8077, 0.8167], ["O", 0.9973, 0.6137, 0.8065], ["O", 0.8838, 0.7102, 0.1102], ["O", 0.9936, 0.7846, 0.2963], ["O", 0.0813, 0.1318, 0.9543], ["O", 0.4107, 0.2259, 0.3178], ["Hf", 0.5829, 0.9039, 0.2053], ["O", 0.4048, 0.8339, 0.1393], ["Hf", 0.661, 0.3929, 0.806], ["Hf", 0.5204, 0.1383, 0.4362], ["O", 0.3544, 0.7447, 0.4212], ["Hf", 0.4217, 0.463, 0.6331], ["N", 0.1862, 0.7267, 0.1509], ["Hf", 0.4798, 0.1837, 0.1523], ["O", 0.2022, 0.3576, 0.1971], ["O", 0.0637, 0.512, 0.3433], ["O", 0.5802, 0.7429, 0.3157], ["Ta", 0.4706, 0.6374, 0.3869], ["O", 0.7528, 0.9154, 0.2442], ["O", 0.9316, 0.8103, 0.8925], ["Ta", 0.2161, 0.1684, 0.6044], ["O", 0.7955, 0.2052, 0.9812], ["O", 0.5302, 0.6028, 0.5532], ["O", 0.4206, 0.0661, 0.8163], ["N", 0.3617, 0.578, 0.2596], ["O", 0.1906, 0.0858, 0.7617], ["N", 0.674, 0.2579, 0.1821], ["N", 0.5639, 0.3461, 0.6353], ["Hf", 0.1308, 0.4078, 0.042], ["O", 0.0553, 0.9198, 0.0694], ["N", 0.1357, 0.8281, 0.7541], ["Hf", 0.2987, 0.1402, 0.9297], ["O", 0.8864, 0.3411, 0.4727], ["O", 0.8032, 0.3212, 0.7034], ["N", 0.9916, 0.0784, 0.2169], ["Ta", 0.083, 0.061, 0.3671], ["O", 0.8817, 0.7572, 0.6096], ["O", 0.0515, 0.3781, 0.8588], ["Ta", 0.2063, 0.3713, 0.7755], ["O", 0.9602, 0.3093, 0.0909]]}, "run_times": ["r²SCAN and HSE06 on the channel's crystal in our DFT code (8 atoms): 26 s on 16 vCPUs (Intel Xeon).", "melt, quench and vibrations of the glass with PET-MAD, 6 runs (102 atoms): 3,361 to 5,894 s each on 4 vCPUs (AMD EPYC).", "r²SCAN relaxation of the glass in our DFT code, 6 runs (102 atoms): 476 to 1,378 s each on 16 vCPUs (Intel Xeon).", "levels of the glass in our DFT code, once with HSE06 and twice with dielectric-dependent PBE0, 6 runs (102 atoms): 443 to 1,097 s each on 16 vCPUs (AMD EPYC, Intel Xeon).", "melt and quench of the insulator on the channel with PET-MAD, 10 runs (218 atoms): 842 to 1,650 s each on 16 vCPUs (AMD EPYC, Intel Xeon).", "r²SCAN relaxation of the stack in our DFT code, 10 runs (218 atoms): 162 to 438 s each on 16 vCPUs (AMD EPYC, Intel Xeon)."]}